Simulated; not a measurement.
{"formula": "Sr2AlSi", "space_group": "P2_1/m", "property": "Bader charges", "method": {"name": "r²SCAN, with Bader's analysis of the density", "program": "our DFT code", "known_error": "In our tests on over 100 crystals, our DFT code's and VASP's mean charges of an element differed by 0.01 e in the median, and by about 0.3 e at most, in perchlorates, where our DFT code's match a calculation with all the electrons."}, "notes": ["A Bader charge is not an oxidation state: in a salt it's usually smaller, and in an alloy it also counts how the atoms share the space.", "Our own script averages the atoms' charges, and gives any maximum of the density on a bond between two like atoms of a non-metal or metalloid to those atoms.", "Electrons between the atoms, as in an electride, count as an atom's unless the density has a maximum there."], "structure": {"cell": {"a": 6.429, "b": 4.249, "c": 9.37, "beta": 107.19}, "sites": [["Sr", "2e", 0.2043, 0.25, 0.4253], ["Sr", "2e", 0.7176, 0.25, 0.9329], ["Al", "2e", 0.6581, 0.25, 0.2782], ["Si", "2e", 0.1577, 0.25, 0.7823]], "relaxed_in": "r²SCAN", "starting_structure": "a calculated one from the Alexandria database"}, "values": {"mean_charges_e": {"Sr": 1.3, "Al": -0.29, "Si": -2.32}, "mean_basin_volumes_Å3": {"Sr": 22.7, "Al": 33.0, "Si": 43.9}}, "ground_state": {"method": "r²SCAN", "program": "our DFT code", "energy_above_hull_meV_per_atom": 33, "magnetic_order": "none"}, "notes_on_the_results": {"notes": ["The remaining notes are on the crystal's structure and ground state.", "Another structure of this formula, one built by analogy with a form of Sr₂GaSi, in space group Amm2, lies 12 meV per atom below the crystal."]}, "run_times": {"this_property": ["Our DFT code, r²SCAN single point with Bader charges (8 atoms, 360 k-points): 9 s on 16 vCPUs (AMD EPYC)."]}}